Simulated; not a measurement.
{"material": "amorphous La₂O₃", "defect": "Ni in place of La", "method": "These results are calculated by density functional theory, in the hybrid HSE06 unless a key names another functional. The film is modelled by 6 periodic cells, with no surface, which were chosen from 9 for a low energy and a wide gap. First the learned potential PET-MAD-S 1.6 quenched them from the melt at about 400 K/ps, with springs to keep hot anions from pairing. r²SCAN then aged each by keeping whichever of over 100 local disturbances lowered it, and r²SCAN+rVV10 relaxed it to zero stress. Plain r²SCAN then relaxed its atoms once more. Each site is a random La atom of a cell. The film only relaxes about the defect, and isn't melted or annealed with it, so an impurity that was there during growth may be bonded otherwise. Our plane-wave PAW DFT code relaxed each charge at fixed volume and spin, first in r²SCAN (500 eV) from distorted starts and from the neighbouring charges' structures, and then in HSE06 (450 eV) from the best of those, at Γ. Spin–orbit coupling and zero-point motion are left out. Charged cells have Kumagai and Oba's correction, and vertical levels that of Gake et al., both in our own code, with the film's dielectric constants from perturbation theory in r²SCAN, at Γ in one to three of its cells.", "known_error": "In our tests, mostly on vacancies, H and main-group guests in oxides and nitrides, a site's thermodynamic level in HSE06 moved by 0.05 eV in VASP at the same structures (root mean square), by 0.2 in a cell four times as large, and by 0.2 with 60% more starts, which moved a mean of six sites by 0.1. Most hardly moved, and a few by 1 eV or more. Those starts moved HSE06's vertical levels by 0.4 eV, and formation energies in both HSE06 and r²SCAN by 0.2, apart from two sites in Si₃N₄. Where we compared them, HSE06's gaps of such cells lay from about 1.5 eV under measured ones (SiO₂ and AlN) to about 1 over (Nb₂O₅), so whether a level near an edge is in a real film's gap isn't settled.", "check_against_measurements": "In HSE06, eleven vertical levels in amorphous oxides were 0.9 eV from measured absorption, photoemission and detrapping energies (root mean square), which misses our bar of 0.6, though an absorption also has the attraction that these leave out. The error in a change was 1.2 eV, against 2.1 for predicting none. HSE06's thermodynamic levels in two silicate glasses failed against redox potentials in melts: under 80% of pairs were in order, and changes were worse than predicting none. A melt compensates each charge and these cells don't, and the errors follow the defect's charge, by about 1 eV for each unit.", "definitions": "A level is the Fermi level at which two relaxed charges are equal in energy, whatever barrier lies between them. A vertical level keeps the atoms of its first charge, and has no attraction between electron and hole. Each method's edges are its own highest filled and lowest empty levels of the same cell with nothing added. They can be tail states, and they and the film's own traps can lie on the miscoordinated atoms that a fast quench leaves. U is the level at which a charge gains an electron less that at which it loses one. It is given only at sites where every carrier is on or beside the defect, and the spin on the Ni changes in both steps with no bond between anions made or broken, so its mean needn't be the difference of the mean levels. A carrier counts as spread if under about half of it lies in a sphere of 15 atoms' volume. So small a cell can't hold a shallow, hydrogen-like state. A state with no unpaired electron is spin-restricted. Each method has its own state of each charge, which is the lowest that it found, except that one with a spread carrier has to be 0.7 eV lower to count, and one with a carrier trapped elsewhere 0.5 eV. Charges that weren't tried can be lower, as the film itself can trap further carriers. A bond is any contact within 0.45 Å of the covalent radii's sum that no third atom bridges at over 80°. Formation energies have the Fermi level at the method's own valence edge, and exchange atoms with fcc Ni and double hcp La. They leave out what the glass itself gained, where undoing the defect shows a gain. If the Ni held all the change, its formal valence would be the charge plus 3. An atom's spin or share is that in its Voronoi cell.", "charges_tried": ["+1", "0", "−1", "−2"], "site": "6 of 6", "place_angstrom": [5.28, 9.07, 2.79], "bonds_of_the_La_that_was_there_in_r2scan": "O at 2.38, O at 2.43, O at 2.47, O at 2.54, O at 2.55, O at 2.55, O at 2.94 Å", "the_host_cells_atoms_by_number_of_bonds_in_r2scan": {"La": {"5": 3, "6": 23, "7": 14, "8": 2}, "O": {"3": 3, "4": 44, "5": 16}}, "structure_before_relaxing_made_from_the_r2scan_host": {"lattice_angstrom": [[11.763, 0.133, 0.508], [0.148, 12.619, -0.641], [0.507, -0.644, 12.442]], "positions_angstrom": {"La1": [4.9, 6.65, 0.11], "La2": [3.25, 6.05, 3.95], "La3": [11.26, 0.66, 9.32], "La4": [10.27, 8.8, 2.62], "La5": [2.39, 3.33, 6.77], "La6": [8.41, 4.09, 10.87], "La7": [2.24, -0.14, 11.68], "La8": [8.56, 5.63, 2.0], "La9": [11.44, 1.19, 5.77], "La10": [11.15, 10.33, 11.17], "La11": [7.39, 9.09, 0.15], "La12": [10.57, 4.49, 8.13], "La13": [5.77, 4.69, 7.75], "La14": [5.37, 11.52, 13.13], "La15": [9.02, 0.75, 11.76], "La16": [5.88, 3.0, 1.33], "La17": [10.83, 2.67, 1.48], "La18": [8.22, 11.24, 5.18], "La19": [4.63, 0.29, 8.05], "La20": [3.09, 0.0, 4.68], "La21": [10.42, 10.08, 7.62], "La22": [5.29, 2.91, 4.64], "La23": [7.67, 7.21, 9.2], "La24": [2.41, 2.78, 2.23], "La25": [2.46, 9.59, 0.31], "La26": [1.73, 9.49, 4.25], "La27": [8.2, 12.56, 1.99], "La28": [4.46, 2.84, 10.71], "La29": [0.79, 7.15, 7.1], "La30": [11.17, 6.83, 11.3], "La31": [8.42, 7.64, 5.76], "La32": [1.03, 3.37, 10.28], "La33": [7.15, 10.84, 9.11], "La34": [8.69, 2.94, 4.54], "La35": [11.38, 5.59, 4.7], "La36": [5.13, 8.79, 6.54], "La37": [3.19, 6.36, 9.71], "La38": [1.31, 6.09, 0.81], "La39": [11.7, 11.97, 2.15], "La40": [7.97, 1.79, 7.76], "La41": [2.54, 10.24, 7.99], "O42": [1.47, 4.91, 2.9], "O43": [10.33, 1.34, 3.71], "O44": [7.55, 0.8, 4.77], "O45": [3.27, 7.17, 1.8], "O46": [4.41, 1.22, 3.04], "O47": [1.11, 7.24, 4.57], "O48": [9.79, 9.48, 5.41], "O49": [9.73, 9.42, 0.28], "O50": [0.74, 4.85, 6.16], "O51": [6.69, 0.79, 0.65], "O52": [1.86, 7.25, 11.5], "O53": [3.02, 7.94, 7.86], "O54": [6.02, 2.31, 9.01], "O55": [9.95, 2.95, 6.5], "O56": [3.56, 10.74, 2.41], "O57": [0.97, 1.09, 1.41], "O58": [6.95, 3.37, 6.25], "O59": [11.13, 8.57, 9.47], "O60": [6.77, 7.31, 1.73], "O61": [8.06, 9.31, 7.71], "O62": [3.36, 11.28, 6.01], "O63": [6.32, 3.8, 12.03], "O64": [1.75, 2.03, 4.67], "O65": [10.68, 6.77, 1.2], "O66": [4.11, 1.57, 6.24], "O67": [8.5, 3.43, 0.53], "O68": [10.13, 4.22, 3.13], "O69": [8.18, 4.81, 8.68], "O70": [12.67, 11.51, 9.62], "O71": [6.72, 9.39, 4.86], "O72": [3.74, 2.07, 0.28], "O73": [3.93, 10.87, 11.56], "O74": [0.88, 9.51, 6.49], "O75": [3.46, 4.86, 11.63], "O76": [0.66, 9.4, 2.09], "O77": [10.22, 12.44, 6.68], "O78": [3.91, 8.33, 4.59], "O79": [7.13, 3.88, 3.13], "O80": [4.99, 10.53, 8.24], "O81": [4.28, 4.15, 2.76], "O82": [9.38, 6.87, 3.82], "O83": [7.45, 9.13, 10.51], "O84": [1.0, 11.84, 3.81], "O85": [10.2, 6.61, 6.96], "O86": [9.74, 0.25, 0.97], "O87": [6.65, 10.83, 1.75], "O88": [8.63, 6.46, 11.32], "O89": [9.62, 11.54, 9.63], "O90": [4.85, 8.98, 0.29], "O91": [0.86, 3.81, 0.19], "O92": [3.5, 4.12, 8.79], "O93": [6.42, 6.92, 7.04], "O94": [0.72, 11.12, -0.45], "O95": [9.54, 11.03, 2.99], "O96": [9.22, 2.01, 9.71], "O97": [11.63, 1.48, 11.48], "O98": [3.16, 1.04, 9.76], "O99": [0.98, 5.73, 9.03], "O100": [10.74, 4.51, 10.67], "O101": [6.94, -0.33, 7.74], "O102": [5.66, 6.17, 9.94], "O103": [4.16, 4.63, 5.79], "O104": [12.28, 2.61, 8.56], "Ni105": [5.28, 9.07, 2.79]}}, "gap_in_hse06_ev": 4.62, "gap_in_r2scan_ev": 3.64, "levels": [{"charges": "+1/0", "above_valence_edge_in_hse06_ev": 1.54, "below_conduction_edge_in_hse06_ev": 3.08, "above_valence_edge_in_r2scan_ev": 0.21}, {"charges": "0/−1", "above_valence_edge_in_hse06_ev": 1.19, "below_conduction_edge_in_hse06_ev": 3.44, "above_valence_edge_in_r2scan_ev": 0.84}, {"charges": "−1/−2", "above_valence_edge_in_hse06_ev": 2.84, "below_conduction_edge_in_hse06_ev": 1.78, "above_valence_edge_in_r2scan_ev": 2.04}, {"charges": "+1/−1", "above_valence_edge_in_hse06_ev": 1.36, "below_conduction_edge_in_hse06_ev": 3.26, "above_valence_edge_in_r2scan_ev": 0.52}], "vertical_levels": [{"from_charge": "+1", "to_charge": "0", "above_valence_edge_in_hse06_ev": 4.42, "below_conduction_edge_in_hse06_ev": 0.21}, {"from_charge": "0", "to_charge": "−1", "above_valence_edge_in_hse06_ev": 2.78, "below_conduction_edge_in_hse06_ev": 1.85}, {"from_charge": "−1", "to_charge": "−2", "above_valence_edge_in_hse06_ev": 4.02, "below_conduction_edge_in_hse06_ev": 0.61}, {"from_charge": "−2", "to_charge": "−1", "above_valence_edge_in_hse06_ev": 1.7, "below_conduction_edge_in_hse06_ev": 2.92}], "u_by_charge_in_hse06_ev": {"−1": 1.66}, "gained_by_the_glass_itself_in_r2scan_ev": 0.1, "states_in_hse06": [{"charge": "+1", "unpaired_electrons": 2, "carriers": "on or beside the defect", "lowest_of_the_charges_tried_at_fermi_levels": "below 1.36 eV", "formation_energy_in_r2scan_ev": 7.05, "correction_included_in_hse06_ev": -0.05, "bonds_of_the_added_Ni": "O at 1.97, O at 1.97, O at 2.00, O at 2.04 Å", "new_bonds_between_anions": ["O45–O90 at 1.47 Å"], "atoms_with_most_spin": [{"atom": "Ni105", "spin": 1.73}], "other_minima": [{"uncorrected_energy_over_this_in_hse06_ev": 0.86, "unpaired_electrons": 4}, {"uncorrected_energy_over_this_in_hse06_ev": 1.05, "unpaired_electrons": 2}], "unpaired_electrons_tried_in_either_method": [0, 2, 4], "starts": {"HSE06": 3, "r²SCAN": 40}, "largest_force_ev_per_angstrom": 0.049, "relaxed_positions_of_atoms_that_moved_over_0.15_angstrom": {"La1": [4.7, 5.63, 0.38], "La2": [3.43, 6.15, 3.99], "La3": [11.28, 0.78, 9.48], "La4": [9.89, 8.8, 2.79], "La5": [2.52, 3.4, 7.13], "La6": [8.29, 4.58, 10.94], "La7": [1.88, -0.26, 11.68], "La8": [8.5, 5.51, 2.32], "La9": [11.78, 1.53, 5.86], "La10": [10.75, 10.56, 11.34], "La11": [6.93, 8.71, -0.23], "La12": [10.65, 4.29, 8.2], "La13": [6.03, 4.94, 7.6], "La14": [5.25, 11.2, 12.14], "La15": [8.52, 1.03, 11.64], "La16": [6.12, 2.71, 1.7], "La17": [10.55, 2.56, 1.62], "La18": [9.14, 11.27, 5.33], "La19": [4.9, 0.1, 7.34], "La20": [3.18, -0.04, 4.02], "La21": [11.11, 10.21, 7.87], "La22": [5.1, 2.94, 4.66], "La23": [5.71, 8.2, 8.93], "La24": [2.34, 2.88, 1.95], "La25": [2.01, 9.44, -0.07], "La26": [1.33, 9.33, 4.32], "La27": [7.84, 12.01, 1.69], "La28": [4.7, 2.04, 10.54], "La29": [1.19, 7.19, 7.42], "La30": [10.85, 7.09, 11.29], "La31": [8.88, 7.77, 6.21], "La32": [0.88, 3.49, 10.66], "La33": [7.46, 11.14, 8.74], "La34": [8.57, 2.71, 4.63], "La35": [11.53, 5.49, 4.91], "La36": [5.64, 9.34, 5.34], "La37": [3.34, 5.79, 9.99], "La38": [0.65, 6.31, 1.08], "La39": [11.7, 12.08, 2.37], "La40": [7.99, 1.92, 8.07], "La41": [2.95, 10.35, 8.46], "O42": [1.65, 5.21, 2.9], "O43": [10.38, 1.23, 4.08], "O44": [7.17, 1.28, 3.47], "O45": [3.67, 7.89, 1.11], "O46": [4.29, 1.58, 2.77], "O47": [1.56, 6.99, 5.11], "O48": [10.8, 9.43, 5.45], "O49": [9.04, 9.64, 0.23], "O50": [0.48, 3.81, 5.9], "O51": [6.47, 0.6, 0.61], "O52": [1.56, 6.68, 11.5], "O53": [3.37, 7.88, 8.67], "O54": [6.7, 0.8, 9.85], "O55": [9.77, 2.62, 6.71], "O56": [3.25, 10.9, 1.43], "O57": [0.74, 1.13, 1.31], "O58": [6.67, 2.91, 6.37], "O59": [11.49, 8.58, 9.57], "O60": [6.86, 6.43, 0.65], "O61": [8.81, 9.8, 7.45], "O62": [4.61, 11.35, 4.93], "O63": [6.36, 3.12, 11.89], "O64": [1.73, 1.88, 3.9], "O65": [10.19, 6.97, 1.23], "O66": [3.75, 1.57, 6.0], "O67": [8.47, 3.49, 0.77], "O68": [10.07, 4.12, 3.43], "O69": [8.0, 4.31, 8.62], "O70": [12.53, 11.43, 9.63], "O71": [7.82, 9.36, 4.65], "O72": [3.37, 1.44, -0.11], "O73": [3.45, 10.32, 10.81], "O74": [1.55, 9.5, 6.71], "O75": [3.38, 4.0, 11.57], "O76": [0.47, 8.72, 2.09], "O77": [10.83, 12.35, 6.77], "O78": [4.03, 8.49, 3.79], "O79": [7.04, 4.12, 3.48], "O80": [5.29, 10.23, 7.59], "O81": [4.33, 4.44, 2.34], "O82": [9.53, 6.87, 4.13], "O83": [6.61, 9.72, 10.56], "O84": [1.16, 11.68, 3.81], "O85": [10.71, 6.36, 7.05], "O86": [9.38, 0.35, 0.92], "O87": [5.99, 10.4, 1.32], "O88": [8.64, 6.84, 10.73], "O89": [9.56, 11.8, 9.7], "O90": [4.12, 7.96, -0.28], "O91": [0.28, 4.11, 0.53], "O92": [4.27, 3.67, 8.69], "O93": [6.54, 7.33, 6.88], "O94": [0.36, 11.05, -0.31], "O96": [9.44, 2.27, 9.88], "O97": [11.93, 1.5, 11.65], "O98": [3.51, 0.1, 9.23], "O99": [1.63, 5.21, 8.53], "O100": [10.74, 4.86, 10.63], "O101": [7.3, -0.27, 7.21], "O102": [5.64, 6.07, 9.72], "O104": [12.46, 2.64, 8.91], "Ni105": [4.45, 9.48, 2.14]}}, {"charge": "0", "unpaired_electrons": 1, "carriers": "on or beside the defect", "formation_energy_in_r2scan_ev": 7.26, "bonds_of_the_added_Ni": "O at 1.81, O at 1.85, O at 1.86, O at 1.89 Å", "atoms_with_most_spin": [{"atom": "Ni105", "spin": 0.93}], "other_minima": [{"uncorrected_energy_over_this_in_hse06_ev": 0.07, "unpaired_electrons": 3}, {"uncorrected_energy_over_this_in_hse06_ev": 0.28, "unpaired_electrons": 3}, {"uncorrected_energy_over_this_in_hse06_ev": 1.33, "unpaired_electrons": 1, "carriers": "some trapped elsewhere in the film"}, {"uncorrected_energy_over_this_in_hse06_ev": 2.63, "unpaired_electrons": 3, "carriers": "some trapped elsewhere in the film"}], "unpaired_electrons_tried_in_either_method": [1, 3], "starts": {"HSE06": 5, "r²SCAN": 36}, "largest_force_ev_per_angstrom": 0.036, "relaxed_positions_of_atoms_that_moved_over_0.15_angstrom": {"La1": [4.66, 5.91, 0.51], "La3": [11.41, 0.82, 9.45], "La4": [9.83, 8.8, 2.81], "La5": [2.49, 3.42, 7.08], "La6": [7.95, 5.0, 10.75], "La7": [1.95, -0.12, 11.65], "La8": [8.51, 5.56, 2.29], "La9": [11.73, 1.51, 5.74], "La10": [10.85, 10.62, 11.36], "La11": [6.91, 9.02, 0.04], "La12": [10.56, 4.22, 8.23], "La13": [5.96, 4.96, 7.47], "La14": [5.38, 11.45, 12.42], "La15": [8.74, 1.22, 11.63], "La16": [6.14, 2.88, 1.65], "La17": [10.64, 2.58, 1.73], "La18": [9.12, 11.25, 5.43], "La19": [4.9, 0.19, 7.46], "La20": [3.2, -0.14, 4.11], "La21": [11.11, 10.27, 7.96], "La22": [5.08, 2.85, 4.59], "La23": [6.05, 8.17, 9.2], "La24": [2.38, 2.86, 1.99], "La25": [2.28, 9.46, -0.53], "La26": [1.31, 9.31, 4.4], "La27": [8.03, 12.29, 1.79], "La28": [4.77, 2.26, 10.61], "La29": [0.85, 7.17, 7.43], "La30": [10.74, 7.17, 11.42], "La31": [8.82, 7.81, 6.29], "La32": [0.7, 3.63, 10.73], "La33": [7.47, 11.25, 8.88], "La34": [8.54, 2.84, 4.63], "La35": [11.44, 5.5, 4.93], "La36": [5.55, 9.35, 5.47], "La37": [3.36, 5.79, 9.92], "La38": [0.8, 6.42, 1.16], "La39": [11.75, 11.96, 2.29], "La40": [7.96, 1.95, 8.05], "La41": [3.09, 10.35, 8.53], "O42": [1.53, 5.06, 3.04], "O43": [10.36, 1.27, 3.94], "O44": [7.05, 1.45, 3.59], "O45": [3.08, 7.16, 1.85], "O46": [4.3, 1.31, 2.62], "O47": [1.43, 6.97, 5.16], "O48": [10.76, 9.41, 5.69], "O49": [9.21, 9.66, 0.35], "O50": [0.41, 3.77, 5.92], "O52": [1.53, 6.66, 11.44], "O53": [3.66, 8.15, 9.5], "O54": [6.72, 0.97, 9.86], "O55": [9.74, 2.58, 6.66], "O56": [3.25, 10.53, 1.63], "O57": [0.82, 1.08, 1.37], "O58": [6.63, 2.96, 6.33], "O59": [11.41, 8.63, 9.69], "O60": [6.89, 6.63, 0.73], "O61": [8.77, 9.82, 7.62], "O62": [4.48, 11.34, 5.2], "O63": [6.4, 3.35, 11.92], "O64": [1.87, 1.86, 4.02], "O65": [10.25, 6.97, 1.27], "O66": [3.8, 1.57, 6.04], "O67": [8.5, 3.44, 0.96], "O68": [10.08, 4.18, 3.46], "O69": [7.99, 4.39, 8.5], "O71": [7.73, 9.41, 4.81], "O72": [3.35, 1.73, -0.09], "O73": [3.61, 10.69, 10.92], "O74": [1.6, 9.4, 6.87], "O75": [3.48, 4.23, 11.6], "O76": [0.31, 8.66, 2.35], "O77": [10.9, 12.37, 6.77], "O78": [3.8, 8.63, 3.87], "O79": [7.01, 4.26, 3.49], "O80": [5.37, 10.17, 7.75], "O81": [4.31, 4.38, 2.35], "O82": [9.41, 6.89, 4.2], "O83": [6.69, 9.91, 10.71], "O84": [1.14, 11.69, 3.79], "O85": [10.6, 6.36, 7.12], "O86": [9.57, 0.4, 0.95], "O87": [6.33, 10.9, 1.31], "O88": [8.37, 7.22, 10.65], "O89": [9.65, 11.89, 9.72], "O90": [4.41, 8.55, 0.24], "O91": [0.39, 4.14, 0.55], "O92": [4.25, 3.72, 8.67], "O93": [6.47, 7.34, 6.96], "O94": [0.52, 11.0, -0.36], "O95": [9.66, 11.12, 3.11], "O96": [9.56, 2.29, 9.7], "O97": [11.79, 1.61, 11.68], "O98": [3.47, 0.14, 9.26], "O99": [1.71, 5.33, 8.4], "O100": [10.55, 5.01, 10.59], "O101": [7.3, -0.24, 7.26], "O102": [5.78, 5.95, 9.84], "O104": [12.51, 2.76, 9.04], "Ni105": [3.82, 8.81, 1.99]}}, {"charge": "−1", "unpaired_electrons": 2, "carriers": "on or beside the defect", "lowest_of_the_charges_tried_at_fermi_levels": "above 1.36 eV and below 2.84 eV", "formation_energy_in_r2scan_ev": 8.1, "correction_included_in_hse06_ev": 0.16, "bonds_of_the_added_Ni": "O at 1.86, O at 1.86, O at 1.94 Å", "atoms_with_most_spin": [{"atom": "Ni105", "spin": 1.68}, {"atom": "O56", "spin": 0.1, "from_the_added_atom_angstrom": 1.9, "bonds": "Ni at 1.86, La at 2.45, La at 2.69, La at 2.73 Å"}, {"atom": "O78", "spin": 0.1, "from_the_added_atom_angstrom": 1.9, "bonds": "Ni at 1.86, La at 2.37, La at 2.43, La at 2.90 Å"}], "other_minima": [{"uncorrected_energy_over_this_in_hse06_ev": 0.11, "unpaired_electrons": 2}], "unpaired_electrons_tried_in_either_method": [0, 2], "starts": {"HSE06": 2, "r²SCAN": 31}, "largest_force_ev_per_angstrom": 0.027, "relaxed_positions_of_atoms_that_moved_over_0.15_angstrom": {"La1": [4.59, 6.01, 0.44], "La3": [11.4, 0.81, 9.45], "La4": [9.76, 8.81, 2.82], "La5": [2.5, 3.4, 7.06], "La6": [7.92, 4.94, 10.64], "La7": [1.95, -0.21, 11.64], "La8": [8.49, 5.56, 2.28], "La9": [11.72, 1.52, 5.74], "La10": [10.83, 10.58, 11.36], "La11": [6.88, 8.98, -0.01], "La12": [10.6, 4.24, 8.21], "La13": [6.01, 5.0, 7.39], "La14": [5.34, 11.43, 12.34], "La15": [8.7, 1.17, 11.61], "La16": [6.11, 2.92, 1.6], "La17": [10.64, 2.58, 1.68], "La18": [9.11, 11.26, 5.4], "La19": [4.87, 0.19, 7.44], "La20": [3.19, -0.09, 4.1], "La21": [11.06, 10.26, 7.96], "La22": [5.1, 2.87, 4.56], "La23": [5.77, 8.17, 9.33], "La24": [2.37, 2.87, 1.95], "La25": [2.31, 9.34, -0.37], "La26": [1.22, 9.32, 4.42], "La27": [7.97, 12.27, 1.73], "La28": [4.74, 2.23, 10.58], "La29": [1.04, 7.2, 7.48], "La30": [10.74, 7.13, 11.39], "La31": [8.84, 7.79, 6.31], "La32": [0.78, 3.63, 10.7], "La33": [7.44, 11.22, 8.85], "La34": [8.55, 2.81, 4.59], "La35": [11.46, 5.52, 4.93], "La36": [5.63, 9.33, 5.58], "La37": [3.42, 5.75, 9.89], "La38": [0.76, 6.45, 1.17], "La40": [7.97, 1.94, 8.01], "La41": [3.02, 10.34, 8.45], "O42": [1.53, 5.1, 2.98], "O43": [10.37, 1.27, 3.92], "O44": [7.06, 1.43, 3.55], "O45": [3.05, 7.42, 1.68], "O46": [4.29, 1.4, 2.64], "O47": [1.45, 6.98, 5.16], "O48": [10.74, 9.43, 5.64], "O49": [9.14, 9.66, 0.32], "O50": [0.42, 3.77, 5.88], "O51": [6.56, 0.85, 0.54], "O52": [1.52, 6.63, 11.43], "O53": [3.42, 7.96, 8.85], "O54": [6.72, 0.95, 9.84], "O55": [9.74, 2.57, 6.63], "O56": [3.24, 10.62, 1.5], "O57": [0.81, 1.07, 1.32], "O58": [6.65, 2.93, 6.29], "O59": [11.41, 8.61, 9.66], "O60": [6.78, 6.69, 0.84], "O61": [8.76, 9.84, 7.56], "O62": [4.43, 11.32, 5.2], "O63": [6.38, 3.38, 11.88], "O64": [1.83, 1.87, 3.96], "O65": [10.2, 6.99, 1.26], "O66": [3.78, 1.56, 5.98], "O67": [8.47, 3.43, 0.93], "O68": [10.07, 4.18, 3.43], "O69": [8.07, 4.39, 8.4], "O71": [7.79, 9.39, 4.77], "O72": [3.37, 1.63, -0.12], "O73": [3.6, 10.48, 10.82], "O74": [1.5, 9.47, 6.81], "O75": [3.44, 4.13, 11.54], "O76": [0.25, 8.73, 2.31], "O77": [10.87, 12.37, 6.76], "O78": [3.97, 8.47, 4.11], "O79": [6.99, 4.25, 3.48], "O80": [5.37, 10.2, 7.81], "O81": [4.28, 4.42, 2.31], "O82": [9.42, 6.88, 4.21], "O83": [6.69, 9.92, 10.69], "O84": [1.16, 11.68, 3.77], "O85": [10.68, 6.38, 7.14], "O86": [9.54, 0.39, 0.92], "O87": [6.25, 10.84, 1.28], "O88": [8.42, 7.13, 10.7], "O89": [9.64, 11.85, 9.72], "O90": [4.37, 8.16, -0.85], "O91": [0.35, 4.17, 0.52], "O92": [4.24, 3.66, 8.63], "O93": [6.51, 7.37, 6.94], "O94": [0.5, 10.96, -0.36], "O95": [9.62, 11.14, 3.07], "O96": [9.54, 2.27, 9.71], "O97": [11.89, 1.58, 11.66], "O98": [3.45, 0.15, 9.25], "O99": [1.66, 5.23, 8.47], "O100": [10.57, 4.97, 10.58], "O101": [7.26, -0.25, 7.23], "O102": [5.86, 5.81, 9.58], "O104": [12.5, 2.71, 8.97], "Ni105": [3.81, 9.08, 2.36]}}, {"charge": "−2", "unpaired_electrons": 1, "carriers": "on or beside the defect", "lowest_of_the_charges_tried_at_fermi_levels": "above 2.84 eV", "formation_energy_in_r2scan_ev": 10.14, "correction_included_in_hse06_ev": 0.43, "bonds_of_the_added_Ni": "O at 1.94, O at 1.95, O at 2.08, La at 3.05 Å", "atoms_with_most_spin": [{"atom": "Ni105", "spin": 0.95}], "other_minima": [{"uncorrected_energy_over_this_in_hse06_ev": 0.33, "unpaired_electrons": 1}], "unpaired_electrons_tried_in_either_method": [1, 3], "starts": {"HSE06": 2, "r²SCAN": 24}, "largest_force_ev_per_angstrom": 0.025, "relaxed_positions_of_atoms_that_moved_over_0.15_angstrom": {"La1": [4.56, 6.05, 0.48], "La3": [11.41, 0.8, 9.47], "La4": [9.77, 8.82, 2.83], "La5": [2.5, 3.4, 7.08], "La6": [7.91, 4.96, 10.67], "La7": [1.96, -0.24, 11.67], "La8": [8.5, 5.57, 2.28], "La9": [11.73, 1.51, 5.75], "La10": [10.85, 10.57, 11.37], "La11": [6.89, 8.99, 0.01], "La12": [10.6, 4.24, 8.23], "La13": [6.01, 5.0, 7.41], "La14": [5.34, 11.44, 12.36], "La15": [8.7, 1.17, 11.61], "La16": [6.11, 2.94, 1.61], "La17": [10.65, 2.58, 1.68], "La18": [9.1, 11.25, 5.4], "La19": [4.86, 0.15, 7.45], "La20": [3.19, -0.11, 4.08], "La21": [11.07, 10.25, 7.95], "La22": [5.09, 2.86, 4.58], "La23": [5.78, 8.16, 9.32], "La24": [2.37, 2.87, 1.97], "La25": [2.36, 9.34, -0.17], "La26": [1.27, 9.31, 4.42], "La27": [7.99, 12.3, 1.74], "La28": [4.75, 2.25, 10.6], "La29": [1.06, 7.19, 7.47], "La30": [10.76, 7.12, 11.4], "La31": [8.85, 7.79, 6.31], "La32": [0.79, 3.62, 10.7], "La33": [7.44, 11.21, 8.86], "La34": [8.55, 2.83, 4.6], "La35": [11.46, 5.5, 4.95], "La36": [5.61, 9.29, 5.56], "La37": [3.4, 5.79, 9.92], "La38": [0.76, 6.43, 1.18], "La39": [11.75, 11.93, 2.3], "La40": [7.98, 1.93, 8.02], "La41": [3.02, 10.3, 8.5], "O42": [1.5, 5.06, 3.0], "O43": [10.36, 1.27, 3.93], "O44": [7.05, 1.45, 3.57], "O45": [2.99, 7.38, 1.69], "O46": [4.3, 1.42, 2.65], "O47": [1.41, 6.97, 5.15], "O48": [10.74, 9.43, 5.64], "O49": [9.15, 9.65, 0.32], "O50": [0.43, 3.76, 5.91], "O51": [6.57, 0.88, 0.55], "O52": [1.5, 6.61, 11.45], "O53": [3.44, 7.9, 8.74], "O54": [6.72, 0.95, 9.85], "O55": [9.74, 2.58, 6.63], "O56": [3.29, 10.79, 1.49], "O57": [0.81, 1.06, 1.34], "O58": [6.66, 2.94, 6.3], "O59": [11.42, 8.59, 9.65], "O60": [6.79, 6.68, 0.82], "O61": [8.76, 9.84, 7.57], "O62": [4.43, 11.31, 5.18], "O63": [6.38, 3.38, 11.89], "O64": [1.83, 1.87, 3.97], "O65": [10.2, 7.0, 1.28], "O66": [3.8, 1.56, 6.01], "O67": [8.48, 3.44, 0.93], "O68": [10.08, 4.18, 3.43], "O69": [8.07, 4.37, 8.44], "O71": [7.8, 9.37, 4.77], "O72": [3.36, 1.63, -0.11], "O73": [3.6, 10.44, 10.85], "O74": [1.51, 9.47, 6.81], "O75": [3.44, 4.14, 11.56], "O76": [0.25, 8.84, 2.28], "O77": [10.86, 12.38, 6.77], "O78": [3.99, 8.36, 4.24], "O79": [7.0, 4.27, 3.49], "O80": [5.37, 10.2, 7.82], "O81": [4.28, 4.42, 2.32], "O82": [9.44, 6.87, 4.21], "O83": [6.7, 9.9, 10.69], "O84": [1.15, 11.69, 3.8], "O85": [10.67, 6.37, 7.15], "O86": [9.54, 0.4, 0.9], "O87": [6.32, 10.88, 1.24], "O88": [8.42, 7.14, 10.72], "O89": [9.64, 11.84, 9.73], "O90": [4.3, 8.12, -0.89], "O91": [0.35, 4.17, 0.53], "O92": [4.24, 3.66, 8.66], "O93": [6.54, 7.35, 6.97], "O94": [0.5, 10.96, -0.34], "O95": [9.62, 11.15, 3.08], "O96": [9.55, 2.25, 9.71], "O97": [11.91, 1.57, 11.67], "O98": [3.43, 0.11, 9.25], "O99": [1.64, 5.23, 8.5], "O100": [10.58, 4.96, 10.6], "O101": [7.26, -0.25, 7.24], "O102": [5.87, 5.8, 9.6], "O104": [12.51, 2.7, 8.98], "Ni105": [3.64, 9.17, 2.5]}}]}